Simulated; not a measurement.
{"material": "I4/mmm TiAl₃(101) on P6₃/mmc V₂AlC(0001)", "family": "joints between two conductors", "design": {"substrate": "V2AlC", "film": "TiAl3", "fit": 1}, "method": "One abrupt interface between two stoichiometric slabs in vacuum, at 0 K, with the film strained to the substrate. Indices are on the axes of each space group's standard setting. Each crystal was relaxed beforehand in r²SCAN+rVV10 in VASP. The learned potential PET-MAD ranked its faces and endings, and with D3 chose the arrangement, and but for magnetic metals and some other magnets set the film's thinning and inner displacements and each slab's far face, which DFT holds as they are. r²SCAN+rVV10 in our DFT code (PAW, 480 eV, dipole correction) relaxed up to 6 Å on each side of the interface, and the same atoms of each slab alone, for up to three pairs of endings. The values are those of the pair with the highest work of separation less the cost of its two cuts, which is the potential's less what the bare slabs gain in DFT.", "check_against_measurements": {"summary": "The works were compared with published values for 30 pairs. The 6 pairs of solid elements, whose values rest on estimated surface energies, were 0.27 J/m² off (root mean square), but the 24 of a metal on a carbide, nitride or boride, mostly measured as liquid drops and then raised by 28% (the median by which the solid metals' calculated surface energies exceed their liquids' measured surface tensions), were 1.3 J/m² too high on average, and their differences hardly beat predicting none (1.15 against 1.26 J/m²). The work functions of 41 faces, nearly all of elements, were 0.31 eV off, and 0.11 eV too low on average. Works between other compounds, and the distance, are unchecked. About a fifth of the library was added after this comparison: most of its magnets, ordered alloys and semimetals, every crystal of over 24 atoms, and those with Pr, Nd or a noble gas.", "properties": {"work of separation": {"bar": "missed, with an error in a change of 1.18 J/m², against a bar of 0.45 and 1.44 for predicting no change", "least_change_taken_as_resolved": "1.45 J/m²"}, "contact potential": {"bar": "missed, with an error in a change of 0.41 eV, against a bar of 0.30 and 0.82 for predicting no change", "least_change_taken_as_resolved": "0.45 eV"}}}, "warnings": ["Nothing tests how far the two crystals would react in time, or whether this interface could be grown. Other faces, endings or oxygen contents can give very different values."], "substrate": {"formula": "V2AlC", "space_group": "P6_3/mmc", "lattice_lengths_A": [2.88, 2.88, 13.097], "face": "(0001)", "cells_in_the_ending": 1, "outer_planes_before_relaxing": "V, C at 1.1 Å, V at 2.3 Å", "on_the_relaxed_bare_face": "each element's outermost atom lies at a depth of 0.0 Å for V, 1.0 Å for C and 4.4 Å for Al", "bare_work_function_eV": 4.9}, "film": {"formula": "TiAl3", "space_group": "I4/mmm", "lattice_lengths_A": [3.816, 3.816, 8.548], "face": "(101)", "cells_in_the_ending": 1, "outer_planes_before_relaxing": "Al, Ti at 0.9 Å, Al at 1.7 Å, Al at 2.6 Å", "on_the_relaxed_bare_face": "each element's outermost atom lies at a depth of 0.0 Å for Al and 0.8 Å for Ti", "note": "The lattice lengths are the unstrained crystal's, and the bare levels the strained film's.", "bare_work_function_eV": 4.46}, "fit": "2 cells of TiAl₃(101) on 5 of V₂AlC(0001), with [11-1] along [1-100], in 35.9 Å² and 72 atoms; the film is strained by +3.2% and −2.6% in the plane and +0.1% along its normal", "values": {"work_of_separation_J_per_m2": 4.26, "shortest_distance_across_A": 2.47, "contact_potential_eV": -0.44}, "standard_errors": {"work_of_separation_J_per_m2": 0.14, "contact_potential_eV": 0.19, "shortest_distance_across_A": 0.03}, "definitions": {"work_of_separation_J_per_m2": "The energy to part the interface into two relaxed slabs, with the film still strained.", "shortest_distance_across_A": "The shortest distance between an atom of the substrate and one of the film.", "contact_potential_eV": "The film's work function less the substrate's, on the bare faces that join.", "standard_errors": "Rough allowances for tied endings, a field in a slab, charge in r²SCAN's bands or a semimetal's gap on the k-mesh. They aren't statistical, and leave out the method's own error."}, "search": ["the learned potential PET-MAD, with D3's dispersion, relaxed 64 placings of 4 pairs of endings, and has a work of separation of 4.60 J/m² for this one", "V₂AlC ends, before relaxing and in one cell of its face, in V, C at 1.1 Å, V at 2.3 Å", "TiAl₃ ends, before relaxing and in one cell of its face, in Al, Ti at 0.9 Å, Al at 1.7 Å, Al at 2.6 Å"], "other_endings": ["in the same DFT with TiAl₃ ending in Al, Al at 0.9 Å, Ti at 1.7 Å, Al at 2.6 Å, which ranks 0.29 J/m² behind: contact potential −0.83 eV and work of separation 3.99 J/m², with a bare work function of 4.07 eV for TiAl₃ and Al–V nearest across (its joined cell's furthest atom, of Al, moved 0.68 Å)", "another pair of endings ties with the first, in this ranking or in the potential's alone, so its values could have come first"], "bonding": "shortest distance across 2.47 Å (Al–V, the film's atom first); contacts within 1.17 times their covalent radii and 0.7 Å of both atoms' shortest: Al–V 16.7 per nm² at 2.47–2.94 Å, Ti–V 11.1 per nm² at 2.78–3.03 Å", "structure": {"cell_A": [[0.0, 4.988, 0.0], [-7.199, -2.494, 0.0], [0.0, 0.0, 40.32]], "symbols": "Al V C V Al V C V Al V C V Al V C V Al V C V Al V C V Al V C V Al V C V Al V C V Al V C V Al Al Ti Al Al Al Ti Al Al Al Ti Al Al Al Ti Al Al Al Ti Al Al Al Ti Al Al Al Ti Al Al Al Ti Al", "substrate_atoms": 40, "positions_from_the_learned_potential_A": [[-5.76, 1.67, 7.33], [-4.32, 0.83, 9.54], [-5.76, 0.0, 10.66], [-5.76, 1.67, 11.79], [-4.32, 0.83, 13.94], [-5.79, 1.67, 16.08], [-5.75, 0.02, 17.18], [-4.3, 0.83, 18.26], [-2.88, 1.67, 7.33], [-1.44, 0.83, 9.54], [-2.88, 0.0, 10.66], [-2.88, 1.67, 11.79], [-1.44, 0.83, 13.94], [-2.84, 1.66, 16.1], [-2.87, -0.03, 17.22], [-1.46, 0.81, 18.42], [-4.32, -0.83, 7.33], [-2.88, 3.33, 9.54], [-4.32, 2.5, 10.66], [-4.32, -0.83, 11.79], [-2.88, 3.33, 13.94], [-4.31, -0.84, 16.07], [-4.34, 2.5, 17.15], [-2.95, 3.3, 18.35], [-7.2, -0.83, 7.33], [-5.76, -1.66, 9.54], [-7.2, -2.49, 10.66], [-7.2, -0.83, 11.79], [-5.76, -1.66, 13.94], [-0.03, 1.67, 16.12], [-0.02, 0.0, 17.26], [-5.77, -1.61, 18.28], [-1.44, 4.16, 7.33], [-7.2, 0.83, 9.54], [-1.44, 2.5, 10.66], [-1.44, 4.16, 11.79], [0.0, 3.33, 13.94], [-1.43, 4.14, 16.13], [-1.42, 2.5, 17.3], [-7.11, 0.84, 18.43], [-3.53, 3.74, 32.99], [-4.72, 1.53, 32.25], [-2.17, 0.43, 31.4], [-3.21, 2.96, 30.48], [-4.26, 0.52, 29.64], [-5.32, 3.08, 28.78], [-2.75, 1.88, 27.92], [-3.8, -0.56, 27.04], [-4.85, 1.99, 26.17], [-2.31, 0.8, 25.32], [-3.34, 3.35, 24.45], [-4.38, 0.89, 23.57], [-5.43, -1.56, 22.72], [-2.86, 2.21, 21.88], [-0.2, 1.04, 20.87], [-4.91, 2.25, 20.29], [-7.13, 2.5, 32.99], [-1.12, 2.78, 32.25], [-5.77, -0.82, 31.4], [-6.81, 1.72, 30.48], [-0.66, 1.77, 29.64], [-1.72, 4.33, 28.78], [-6.35, 0.64, 27.92], [-0.2, 0.69, 27.04], [-1.25, 3.23, 26.17], [-5.91, -0.46, 25.31], [-6.94, 2.09, 24.46], [-0.77, 2.14, 23.58], [-1.83, -0.25, 22.74], [-6.49, 0.95, 21.86], [-3.93, -0.25, 20.87], [-1.45, 3.72, 20.35]], "relaxed_positions_A": [[-5.76, 1.67, 7.33], [-4.32, 0.83, 9.54], [-5.76, 0.0, 10.66], [-5.76, 1.67, 11.79], [-4.32, 0.83, 13.94], [-5.8, 1.67, 16.08], [-5.76, 0.02, 17.19], [-4.31, 0.83, 18.25], [-2.88, 1.67, 7.33], [-1.44, 0.83, 9.54], [-2.88, 0.0, 10.66], [-2.88, 1.67, 11.79], [-1.44, 0.83, 13.94], [-2.86, 1.66, 16.1], [-2.88, -0.03, 17.22], [-1.46, 0.79, 18.41], [-4.32, -0.83, 7.33], [-2.88, 3.33, 9.54], [-4.32, 2.5, 10.66], [-4.32, -0.83, 11.79], [-2.88, 3.33, 13.94], [-4.31, -0.84, 16.07], [-4.33, 2.49, 17.16], [-2.95, 3.3, 18.36], [-7.2, -0.83, 7.33], [-5.76, -1.66, 9.54], [-7.2, -2.49, 10.66], [-7.2, -0.83, 11.79], [-5.76, -1.66, 13.94], [-0.03, 1.66, 16.12], [-0.02, -0.01, 17.26], [-5.76, -1.62, 18.28], [-1.44, 4.16, 7.33], [-7.2, 0.83, 9.54], [-1.44, 2.5, 10.66], [-1.44, 4.16, 11.79], [0.0, 3.33, 13.94], [-1.44, 4.14, 16.12], [-1.43, 2.49, 17.3], [-7.13, 0.83, 18.4], [-3.51, 3.76, 33.06], [-4.7, 1.55, 32.32], [-2.14, 0.44, 31.47], [-3.18, 2.98, 30.55], [-4.23, 0.53, 29.71], [-5.29, 3.09, 28.85], [-2.73, 1.9, 27.99], [-3.77, -0.54, 27.11], [-4.82, 2.0, 26.24], [-2.29, 0.81, 25.36], [-3.32, 3.36, 24.49], [-4.35, 0.91, 23.61], [-5.4, -1.53, 22.73], [-2.84, 2.25, 21.88], [-0.16, 1.1, 20.84], [-4.89, 2.24, 20.3], [-7.11, 2.51, 33.06], [-1.1, 2.79, 32.32], [-5.74, -0.8, 31.47], [-6.78, 1.73, 30.55], [-0.63, 1.78, 29.71], [-1.7, 4.34, 28.85], [-6.33, 0.65, 27.99], [-0.17, 0.7, 27.11], [-1.22, 3.24, 26.24], [-5.88, -0.44, 25.36], [-6.92, 2.1, 24.49], [-0.75, 2.17, 23.62], [-1.81, -0.21, 22.74], [-6.48, 1.0, 21.91], [-3.93, -0.24, 20.82], [-1.42, 3.76, 20.35]], "largest_force_eV_per_A": 0.028}, "run_times": ["structure search with the learned potential PET-MAD and D3 (72 atoms): 191 s on 16 vCPUs (AMD EPYC).", "r²SCAN+rVV10 relaxation of a slab in our DFT code, 5 runs (32 to 72 atoms): 33 to 94 s each on 16 vCPUs (AMD EPYC, Intel Xeon).", "r²SCAN+rVV10 single point of a slab in our DFT code, 5 runs (32 to 72 atoms): 27 to 168 s each on 16 vCPUs (AMD EPYC, Intel Xeon)."]}